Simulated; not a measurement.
{"formula": "Na2B4O7", "space_group": "P-1", "property": "relaxed structure and ground state", "method": {"name": "PBEsol", "program": "VASP 6.6.1", "in_general": "The crystal is relaxed with density functional theory in VASP, a plane-wave PAW code, using PBEsol, a GGA functional, with spin. DFT starts from a learned potential's guess (PET-MAD or PET-OMat) where that lies near the starting structure, and from the starting structure too where the guess goes far. A few collinear magnetic orders are tried wherever a moment survives, and the relaxation keeps the starting symmetry unless such an order lowers it. All this is at 0 K, for perfectly ordered crystals, without zero-point energy, spin–orbit coupling, a Hubbard U or long-range dispersion forces. VASP gives the energies, forces and stresses, and our own optimiser moves the atoms and the cell, with the stress corrected for the finite cutoff."}, "structure": {"cell": {"a": 6.555, "b": 8.673, "c": 10.528, "alpha": 93.16, "beta": 94.51, "gamma": 90.72}, "sites": [["Na", "2i", 0.0252, 0.0413, 0.2697], ["Na", "2i", 0.0595, 0.5815, 0.6433], ["Na", "2i", 0.3268, 0.1592, 0.4809], ["Na", "2i", 0.3907, 0.3655, 0.8875], ["B", "2i", 0.1081, 0.3172, 0.077], ["B", "2i", 0.1542, 0.7471, 0.0908], ["B", "2i", 0.1683, 0.7784, 0.4732], ["B", "2i", 0.2514, 0.739, 0.8687], ["B", "2i", 0.3396, 0.5581, 0.3637], ["B", "2i", 0.3791, 0.8176, 0.2987], ["B", "2i", 0.4276, 0.3241, 0.2282], ["B", "2i", 0.4498, 0.9448, 0.7787], ["O", "2i", 0.0232, 0.8193, 0.5465], ["O", "2i", 0.0293, 0.7054, 0.8356], ["O", "2i", 0.0504, 0.2932, 0.9467], ["O", "2i", 0.189, 0.8102, 0.212], ["O", "2i", 0.1909, 0.6144, 0.4417], ["O", "2i", 0.2842, 0.901, 0.8397], ["O", "2i", 0.3015, 0.7243, 0.008], ["O", "2i", 0.3052, 0.3611, 0.1086], ["O", "2i", 0.3121, 0.8761, 0.424], ["O", "2i", 0.3471, 0.4028, 0.3426], ["O", "2i", 0.3623, 0.6338, 0.7888], ["O", "2i", 0.3993, 0.1567, 0.2515], ["O", "2i", 0.4538, 0.0943, 0.7427], ["O", "2i", 0.4612, 0.6598, 0.3089]], "relaxed_in": "PBEsol", "starting_structure": "a measured one from the Crystallography Open Database", "before_relaxation": {"space_group": "P-1", "cell": {"a": 6.549, "b": 8.626, "c": 10.491, "alpha": 93.25, "beta": 94.87, "gamma": 90.84}, "sites": [["Na", "2i", 0.0229, 0.0362, 0.2725], ["Na", "2i", 0.0608, 0.5781, 0.6437], ["Na", "2i", 0.3247, 0.1606, 0.4823], ["Na", "2i", 0.3898, 0.367, 0.8875], ["B", "2i", 0.1079, 0.3192, 0.0778], ["B", "2i", 0.1555, 0.7444, 0.0909], ["B", "2i", 0.1715, 0.7778, 0.4741], ["B", "2i", 0.2507, 0.7399, 0.8685], ["B", "2i", 0.3445, 0.556, 0.3666], ["B", "2i", 0.3817, 0.8155, 0.2994], ["B", "2i", 0.4291, 0.3227, 0.2288], ["B", "2i", 0.4489, 0.9466, 0.7797], ["O", "2i", 0.0253, 0.8189, 0.5449], ["O", "2i", 0.0281, 0.7053, 0.8351], ["O", "2i", 0.049, 0.2966, 0.9473], ["O", "2i", 0.1913, 0.8067, 0.2124], ["O", "2i", 0.1965, 0.6127, 0.4443], ["O", "2i", 0.284, 0.9026, 0.8408], ["O", "2i", 0.3016, 0.7226, 0.008], ["O", "2i", 0.3049, 0.3636, 0.1101], ["O", "2i", 0.3144, 0.8756, 0.4243], ["O", "2i", 0.3513, 0.4007, 0.345], ["O", "2i", 0.3607, 0.6348, 0.7879], ["O", "2i", 0.4005, 0.1544, 0.2497], ["O", "2i", 0.4516, 0.096, 0.7425], ["O", "2i", 0.4653, 0.6584, 0.3116]]}}, "values": {"volume_Å3_per_atom": 11.46, "density_g_per_cm3": 2.24, "formation_energy_eV_per_atom": -2.411, "band_gap_eV": 4.66, "least_direct_gap_eV": 4.71, "magnetic_order": "none"}, "measured": ["Measured at 298 K: a = 6.549 Å, b = 8.626 Å, c = 10.491 Å, α = 93.25°, β = 94.87° and γ = 90.84° (Nishiyasu and Kyono, Journal of Mineralogical and Petrological Sciences, 2023; COD 1570775). The relaxed volume is 1.1% larger. In the measured cell, the relaxed fractional coordinates put every atom within 0.06 Å of its measured place."], "notes_on_the_results": {"notes": ["Relaxed Na₂B₄O₇: space group P-1, 52 atoms in the primitive cell, 11.46 Å³ per atom, 2.24 g/cm³", "Neighbours: Na1 has 6 O at 2.27 to 2.84 Å [1 more O at 3.33 Å]. Na2 has 6 O at 2.26 to 2.69 Å. Na3 and Na4 have 7 O at 2.30 to 3.07 Å [more O from 3.37 Å]. B1, B2, B3, B5 and B8 have 3 O at 1.31 to 1.45 Å. B4, B6 and B7 have 4 O at 1.44 to 1.50 Å. O1 has 1 B at 1.31 Å and 3 Na (1 at 2.27, 1 at 2.30 and 1 at 2.36 Å). O2, O5, O11 and O12 have 2 B at 1.36 to 1.50 Å (117 to 124° apart) and 2 Na at 2.26 to 2.66 Å. O3, O4, O6 and O7 have 2 B at 1.36 to 1.49 Å (118 to 130° apart) and 1 Na at 2.33 to 2.45 Å. O8 and O14 have 2 B at 1.35 to 1.49 Å (115 to 125° apart) and 2 Na (1 at 2.35 to 2.44 and 1 at 2.89 to 3.07 Å). O9 has 2 B at 1.41 and 1.49 Å (113° apart) and 3 Na (1 at 2.49, 1 at 2.53 and 1 at 2.84 Å). O10 and O13 have 2 B at 1.36 to 1.49 Å (124 to 129° apart) and 2 Na at 2.64 to 2.90 Å. The shortest Na–B distance is 2.67 Å and Na–Na 2.98 Å.", "Formation energy: −2.411 eV per atom, from bcc Na (space group Im-3m), α-rhombohedral B (space group R-3m) and O₂ molecules.", "Magnetism: no moments survive from a start with parallel spins.", "Band gap (PBEsol): 4.66 eV, indirect, from the zone-boundary point k = (0, 0.5, −0.5) to Γ. The least direct gap is 4.71 eV, at Γ. Here k is in the reciprocal axes of the conventional cell."]}, "run_times": {"this_calculation": ["The learned potential PET-MAD, first guess at the structure, which DFT may not use (52 atoms): 20 s on 4 vCPUs (Intel Xeon).", "VASP, PBEsol single point, 2 runs (52 atoms): 3.7 min (40 k-points) and 4.2 min (12 k-points, spin-polarised, light settings) on 32 vCPUs.", "The learned potential PET-OMat, finite-difference Hessian to precondition DFT's relaxation (52 atoms): 40 s on 4 vCPUs (AMD EPYC).", "VASP, PBEsol relaxation (52 atoms, 12 k-points, 6 steps): 14 min on 32 vCPUs (AMD EPYC).", "VASP, PBEsol single point with band energies (52 atoms, 18 k-points, bands at 101 k-points): 16 min on 32 vCPUs (Intel Xeon).", "Together these used 20 vCPU-hours."]}}